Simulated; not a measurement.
{"kind": "the pinning of a ferroelectric domain wall by a point defect", "material": "Hf₀.₅Zr₀.₅O₂ (ordered, in planes that alternate along c)", "phase": "the polar orthorhombic phase (Pca2₁), with its long axis a, its polar and spacer layers of oxygen stacked along b, and its polar axis c. Its non-polar parent is taken as the cubic fluorite", "condition": "on its own relaxed lattice", "wall": "180° wall on (010), with the tetragonal pattern reversed and the polar layers in register, which is locally Pbca", "domains": "B is A under the operation (a,b,−c) about a cation's site of the cubic fluorite. The tetragonal pattern is the oxygen columns' alternating shift along a.", "route": "As the wall moves, the threefold oxygens pass through the cations' plane, into the next tetrahedron along c. A layer that is half switched shears towards the monoclinic phase, and isn't counted as a form of this wall.", "defect": "Y in place of Hf paired with a vacancy of O, with a charge of +1", "site": "at (0, 0, 0) and (0.25, −0.25, −0.25) of the non-polar parent's cell. The oxygen's site has 3 cation neighbours in A and 3 in B", "method": "Plane-wave PAW DFT at 0 K, with no applied field and no zero-point energy, in our DFT code, whose builds are named with the runs below. The main method is r²SCAN+rVV10, on whose forces the structures were relaxed. The periodic cell has 168 sites and two walls, and is 35 Å long. Its vectors are held at the clean cell's, midway through a step. The defect repeats every 7.3 Å along the wall, one to 53 Å², and every energy is for that area. A uniform background balances its charge, with no correction. Its images make a charged sheet, whose field can attract a wall that is more polarisable than a domain. One wall was put at 4 places, 5.0 Å apart. At each, the defect began on its own site, wherever the switching had carried that, and its diffusion wasn't searched. Deep in a domain the defect lies 12.0 Å or more from either wall. Each time DFT relaxed it, the learned potential PET-MAD then relaxed 11 shaken copies, and DFT tried the lowest other forms that it found, and those from the wall's other places, if any. PET-MAD also relaxed up to 24 starts each time with one nearby oxygen moved by about 1 Å. DFT tried up to three low forms from those, and any like forms from the other places, short of a hop, which lowered 1 of the 6 structures, by up to 0.22 eV. Switching carries one part of the defect along, and a wall that leaves it behind wasn't calculated. A wall's stated distance leaves out any slide or lean of under a fifth of a step. At its lowest place, the host's moves and any empty site count from a clean cell whose wall lies only about there, which can shift them by 0.1 Å or more. A climbing elastic band joins each place to the next. It began on the clean wall's path, and on another too where PET-MAD found a lower one from other orders of the moving rows. The values in r²SCAN, PBEsol, LDA and HSE06 are single points on the main method's structures, stretched to each one's own lattice, which tend to agree better than separate relaxations would. Our DFT code's energies are on a shifted 2×2×1 k-mesh, at a cutoff of 540 eV (510 in HSE06). Its search for lower electronic states was on for each of those points, which were closed shells, without spin.", "numerical_checks": "For 55 cases in AlN, GaN and ZnO, a cell of 1.5 or 2 times the area, with longer columns, changed 54 bindings by 0.012 eV on average (7% of their mean size, and 0.15 eV at most, though some under 0.04 eV rose by half or more), and one by 0.22 eV, or 46% (GaN's N vacancy with a charge of +3, which took another form in the wider cell). But the barrier through the defect, less the clean wall's, fell in 46 of the 47 that have one, on average by about 100% of its mean size, and in nine enough to change its sign. For three defects in PbTiO₃, at 2.25 times the area, those two changes were 27% and 87%. For six at HfO₂'s Pbca wall, at twice the area, they were 7% and 104%, and for a charged vacancy the second changed sign. At another of HfO₂'s (010) walls three bindings fell by 8 to 38%, most for a charged vacancy that had held the wall partway through a step. So barriers, and such bindings, hold only for the cell that is named. Other walls of fluorites, and the niobates, hadn't been compared so. In 16 cases VASP's bindings on the same structures differed by 4% on average. Three times as many shaken copies changed none of 15 defects in AlN, HfO₂ and PbTiO₃ by over 1 meV, but shakes can miss a lower form altogether. Only fluorites can have had such starts, and the method says if they did. ", "series": ["The 180° wall on (010), with the tetragonal pattern reversed and the polar layers in register, which is locally Pbca, moving so that the threefold oxygens pass through the cations' plane, into the next tetrahedron along c, in Hf₀.₅Zr₀.₅O₂ (ordered, in planes that alternate along c), on its own relaxed lattice, with a defect at (0, 0, 0) and (0.25, −0.25, −0.25) of the non-polar parent's cell, in a supercell of 168 sites, changing the defect", "The 180° wall on (010), with the tetragonal pattern reversed and the polar layers in register, which is locally Pbca, moving so that the threefold oxygens pass through the cations' plane, into the next tetrahedron along c, with Y in place of a cation paired with a vacancy of O, with a charge of +1, at (0, 0, 0) and (0.25, −0.25, −0.25) of the non-polar parent's cell, in a supercell of 168 sites, changing the crystal"], "lab_check": "No measured wall energy, barrier or binding energy was found for HfO₂ or ZrO₂, so these values are unchecked. Of the first twelve 180° walls calculated in Hf₀.₅Zr₀.₅O₂, the main method's lowest is the one that is locally Pbca, which is the one that has been imaged (PMC8814215). That is a weak test, since earlier calculations agree. A preprint's line scans find more La at two of HfO₂'s walls than in the domains (arXiv:2603.15041), and our mark, set beforehand, was that La paired with a vacancy binds by over 0.05 eV at more than half of the walls. It does so at four of the six that were calculated, one of them by only 0.07 eV, and the other two give no binding, since the vacancy hops. That too is weak, as it tests only a sign, and our rule for telling a hop was settled after those runs.", "doubts": ["Some of these results are doubtful; see the notes after them."], "frame": "The wall lies in the xy plane, with the domain A above it and B below, and a step moves it upwards, so that B grows. From the non-polar parent, A's cations are shifted against its anions towards +x, and B's towards −x, and at a 90° wall both towards +z as well. A row is a line of atoms along x.", "meanings": "The binding energy is how far the lowest of the wall's places lies below the defect deep in the domain that it prefers. It's about zero or negative for a defect that repels the wall. It's counted from the named site, and another may be far lower even in a domain.", "binding_energy_eV": {"r²SCAN+rVV10": -0.055, "r²SCAN": -0.057, "PBEsol": -0.052, "LDA": -0.051, "HSE06": -0.059}, "energy_deep_in_B_less_that_deep_in_A_eV": {"r²SCAN+rVV10": -0.137, "r²SCAN": -0.111, "PBEsol": -0.103, "LDA": -0.162, "HSE06": -0.118}, "clean_wall's_barrier_eV": {"r²SCAN+rVV10": 0.743, "r²SCAN": 0.774, "PBEsol": 0.729, "LDA": 0.766, "HSE06": 0.849}, "barrier_of_the_step_through_the_defect_upwards_and_downwards_eV": {"r²SCAN+rVV10": [1.241, 1.234], "r²SCAN": [1.256, 1.237], "PBEsol": [1.193, 1.143], "LDA": [1.248, 1.27], "HSE06": [1.349, 1.356]}, "agreement": "The methods agree on the sign of the defect's binding energy to the wall, and span 14% of the largest value. The methods agree on the sign of the barrier of the step through the defect, as the mean of its two directions, less the clean wall's, and span 13% of the largest value.", "as_the_wall_passes": {"states": ["defect deep in A", "wall 8.2 Å below the pair's middle", "top of band 1", "wall 3.2 Å below the pair's middle", "top of band 2", "wall 1.9 Å above the pair's middle, in a changed form", "top of band 3, after a hop", "wall 6.9 Å above the pair's middle, in a changed form", "defect deep in B, in a changed form"], "energies_eV": {"r²SCAN+rVV10": [0.0, -0.002, 0.768, 0.062, 1.303, 0.068, 0.838, -0.082, -0.137], "r²SCAN": [0.0, -0.003, 0.79, 0.046, 1.302, 0.065, 0.874, -0.053, -0.111], "PBEsol": [0.0, -0.003, 0.737, 0.038, 1.232, 0.088, 0.81, -0.051, -0.103], "LDA": [0.0, -0.001, 0.785, 0.062, 1.31, 0.04, 0.823, -0.111, -0.162], "HSE06": [0.0, -0.004, 0.859, 0.041, 1.39, 0.034, 0.958, -0.059, -0.118]}}, "in_r²SCAN+rVV10": {"clean_wall_energy_mJ_per_m2": -31, "single_domain": {"lattice_Å": {"a": 5.251, "b": 5.039, "c": 5.063}, "change_of_polarisation_as_the_wall_passes_by_Berry_phases_µC_per_cm2": 134.4}, "deep_in_A": {"Y in place of Hf": {"distances_to_the_nearest_counter_ions_Å": [2.19, 2.21, 2.22, 2.26, 2.27, 2.28, 2.68, 3.57], "Bader_charge": 2.24}, "a vacancy of O": {"distances_of_the_nearest_counter_ions_from_the_empty_site_Å": [2.14, 2.24, 2.42, 3.3]}, "from_the_first_part_to_the_second_Å": [-1.83, 0.57, -0.95], "furthest_move_of_a_host_atom": "O, by 0.57 Å"}, "deep_in_B": {"Y in place of Hf": {"distances_to_the_nearest_counter_ions_Å": [2.23, 2.28, 2.3, 2.31, 2.41, 2.41, 2.41, 2.5], "Bader_charge": 2.27}, "a vacancy of O": {"distances_of_the_nearest_counter_ions_from_the_empty_site_Å": [2.17, 2.19, 2.42, 3.35]}, "from_the_first_part_to_the_second_Å": [-3.25, 0.59, -0.88], "furthest_move_of_a_host_atom": "O, by 1.23 Å"}, "at_the_lowest_of_the_wall's_places": {"Y in place of Hf": {"distances_to_the_nearest_counter_ions_Å": [2.23, 2.29, 2.29, 2.31, 2.4, 2.4, 2.41, 2.5], "Bader_charge": 2.27}, "a vacancy of O": {"distances_of_the_nearest_counter_ions_from_the_empty_site_Å": [2.17, 2.19, 2.41, 3.36]}, "from_the_first_part_to_the_second_Å": [-3.24, 0.59, -0.87], "furthest_move_of_a_host_atom": "O, by 1.25 Å"}}, "from_the_last_filled_level_to_the_first_empty_one_on_the_k-mesh_deep_in_A_deep_in_B_and_at_the_lowest_place_eV": {"about": "The charged sheet bends the bands across this cell, which can narrow these by 1 eV or more, and in a squat cell its images can widen them. So they're neither the crystal's gap nor a lone defect's level.", "r²SCAN+rVV10": [3.83, 4.3, 4.28], "HSE06": [4.88, 5.39, 5.37], "with_the_walls_and_no_defect": {"r²SCAN+rVV10": 4.6, "HSE06": 5.72}}, "structure_in_r²SCAN+rVV10": {"about": "The atoms within 3.9 Å of the first-named part of the defect at the lowest of the wall's places, in Å from it.", "atoms": ["Y 0.000 0.000 0.000", "O 1.430 -1.228 1.195", "O -1.259 1.229 1.459", "O -1.119 -1.605 1.195", "O 1.495 1.256 -1.244", "O -1.375 1.494 -1.287", "O 1.368 1.359 1.436", "O -1.452 -1.323 -1.404", "O 1.220 -1.693 -1.379", "Zr -2.366 -0.259 2.474", "Zr 2.382 -0.185 -2.586", "O -0.565 -0.808 3.447", "Hf 0.165 -2.600 2.465", "Zr -2.438 2.646 0.092", "Zr 2.707 2.377 0.144", "Hf -0.157 -2.566 -2.600", "Hf 0.128 2.652 2.519", "Zr 2.621 -0.210 2.549", "Hf -0.081 2.678 -2.542", "Zr 2.624 -2.605 0.092", "Zr -2.356 -2.873 0.144", "Zr -2.548 -0.250 -2.755"]}, "notes_on_the_results": {"doubts": ["Deep in B the defect shifted 1 of the rows beside it by over a third of a reversal.", "In 1 of the 9 states, which are marked below, the vacancy's layer has mostly reversed by the other route, which amounts to a hop with the wall a step from where it's said to be. Their energies include that hop, so no binding, barrier or difference between the domains is given that would rest on them.", "In 3 of the 6 relaxed structures, which are marked below, a host atom lies over 1 Å from its place in the clean cell, so the defect has changed its form there. Any value that rests on them includes that change, which in so narrow a cell can take in a whole layer of oxygen. Such a layer can be half reversed, so the wall's stated distances are then only nominal, a lower form at one place may have been refused as another's, and one step's barrier isn't like for like with other defects'.", "Deep in B the search also found a form that is 0.23 eV lower in r²SCAN+rVV10. It isn't counted, since an atom had hopped or too much of the host had moved, so the form that is counted is only metastable.", "Band 3 has more humps than its images resolve, so a lower form or path may have been missed.", "Band 3 has a well on its way. Between its images the highest climbs, upwards and downwards, are 0.89 and 0.94 eV in r²SCAN+rVV10, while the other values count only its top and its ends."]}, "run_times": ["r²SCAN+rVV10 relaxation of the unit cell in our DFT code, with starts or steps proposed by the learned potential PET-MAD, and its Berry phases (12 atoms): 55 s on 8 vCPUs (AMD EPYC).", "r²SCAN+rVV10 relaxations and elastic bands of a clean wall in our DFT code, with starts or steps proposed by the learned potential PET-MAD (84 atoms): 2,424 s on 8 vCPUs (AMD EPYC).", "r²SCAN+rVV10 single points in our DFT code, with a search for lower electronic states (84 atoms): 437 s on 8 vCPUs (AMD EPYC).", "r²SCAN+rVV10 relaxations and elastic bands of the clean wall in the defect's cell, in our DFT code, with starts or steps proposed by the learned potential PET-MAD (168 atoms): 2,375 s on 16 vCPUs (AMD EPYC).", "r²SCAN+rVV10 relaxations of the defect with the wall at one place, in our DFT code, with starts or steps proposed by the learned potential PET-MAD, 7 runs (167 atoms): 172 to 506 s each on 16 vCPUs (AMD EPYC, Intel Xeon).", "r²SCAN+rVV10 relaxations in our DFT code, where the defect's forms at the wall's places differed, from each other's, 2 runs (167 atoms): 474 to 1,389 s each on 16 vCPUs (AMD EPYC, Intel Xeon).", "a search by the learned potential PET-MAD for forms of the defect with one anion moved far, and r²SCAN+rVV10 relaxations in our DFT code of any low ones, 6 runs (167 atoms): 181 to 1,402 s each on 16 vCPUs (AMD EPYC, Intel Xeon, Intel Xeon 6975P-C, Intel Xeon Platinum 8259CL).", "r²SCAN+rVV10 elastic bands of one step of the wall, in our DFT code, with starts or steps proposed by the learned potential PET-MAD, 3 runs (167 atoms): 1,304 to 2,727 s each on 16 vCPUs (AMD EPYC, Intel Xeon 6975P-C).", "r²SCAN+rVV10 single points in our DFT code, with a search for lower electronic states, 2 runs (167 to 168 atoms): 890 to 992 s each on 16 vCPUs (AMD EPYC).", "r²SCAN relaxation of the unit cell in our DFT code, with starts or steps proposed by the learned potential PET-MAD, and its Berry phases (12 atoms): 61 s on 8 vCPUs (AMD EPYC).", "r²SCAN single points in our DFT code, with a search for lower electronic states, 2 runs (167 to 168 atoms): 510 to 1,673 s each on 16 vCPUs (AMD EPYC, Intel Xeon).", "PBEsol relaxation of the unit cell in our DFT code, with starts or steps proposed by the learned potential PET-MAD, and its Berry phases (12 atoms): 62 s on 8 vCPUs (AMD EPYC).", "PBEsol single points in our DFT code, with a search for lower electronic states, 2 runs (167 to 168 atoms): 117 to 236 s each on 16 vCPUs (AMD EPYC).", "LDA relaxation of the unit cell in our DFT code, with starts or steps proposed by the learned potential PET-MAD, and its Berry phases (12 atoms): 55 s on 8 vCPUs (AMD EPYC).", "LDA single points in our DFT code, with a search for lower electronic states, 2 runs (167 to 168 atoms): 130 to 811 s each on 16 vCPUs (AMD EPYC, Intel Xeon Platinum 8259CL).", "HSE06 relaxation of the unit cell in our DFT code, with starts or steps proposed by the learned potential PET-MAD (12 atoms): 60 s on 8 vCPUs (AMD EPYC).", "HSE06 single points in our DFT code, with a search for lower electronic states (168 atoms): 93 s on one H200.", "HSE06 single points in our DFT code, with a search for lower electronic states (167 atoms): 165 s on one H100."]}